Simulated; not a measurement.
{"what": "Modifying a surface, as before an etch: added N, on bare RuAl(110)", "coverage": "8 N atoms in the cell, which is 8.0 per nm², or 1 for each (1×1) cell of the unreconstructed face", "series": "The coverage changes, through 1, 4, 8, 12 and 16 in the cell.", "method": "Plane-wave PAW DFT in our DFT code, with a smooth cutoff centred on 570 eV, a Γ-centred 3×3 mesh, a dipole correction, and Gaussian smearing of 0.2 eV, extrapolated to zero. Slabs and gases were relaxed in r²SCAN+rVV10. RPBE and rev-vdW-DF2 are single points on the r²SCAN+rVV10 structures and lattice, and of those only rev-vdW-DF2 has dispersion. The cell keeps the untreated lattice, so a modified layer can be strained. Energies have no zero-point, thermal or spin–orbit terms, and none is a barrier. Each slab's energy had a search for lower electronic states, spin-polarised ones included. Each gas is the lowest of a few shapes, in each functional's own lowest spin, which needn't be the measured ground state.", "starting_surface": "Al₃₂Ru₃₂, over 100.2 Å². The slab was cut from the bulk crystal, with 4 atomic layers. The lowest 2 are held at the bulk's places. In r²SCAN+rVV10 this slab is slightly lower with weak magnetic moments, which may be an artefact of the functional.", "search": "Basin hopping with short anneals, on the learned potentials PET-MAD-XS and PET-MAD-S (1.6), which have no spin, tried 12,337 structures, with the added atoms on the surface, in its bonds and beneath it. The lowest structures at a lower coverage (repeated at other sites), at a neighbouring coverage (after a further search) and with other added elements were also tried here, first on a learned potential. The structure shown was missed by this coverage's own search, and found by a further search from a neighbouring coverage's lowest. The surface's own atoms could move, but none was added or lost. A structure didn't count if a molecule had come off, if two like added atoms had bonded, if one lay among the held atoms, or if it stood over 6 Å above the starting top. DFT calculated 20 of them and relaxed 6, with PET-MAD-S choosing the optimiser's steps. The lowest in this cell needn't be the real surface's form, nor one that it can reach.", "known_errors": "This kind's check against measurements passed for structures, and missed for energies and levels. In r²SCAN+rVV10, 25 bond lengths of adatoms on metals, Si and Ge were off by a mean 1.3% (0.03 Å), and the commonest site was right in all 30 layers, though for I on Ni(100) the lowest structure was a rebuilt one, and not the measured overlayer. It overbound H, O, Cl and I on metals by a mean 12% of the bond to the free atom (0.41 eV in 14 cases, against a mark of 8%), and by 28% in the four with a halogen. On those 14, rev-vdW-DF2 erred by 12% and RPBE by 5%. They take the lowest calculated coverage, which can be below the measured one. In r²SCAN+rVV10, eight changes of a work function, ionisation energy or electron affinity were off by a mean 38% (0.51 eV, against a mark of 25%), and 11 of 12 measured signs were right. The largest error was 87% (2.6 eV), for O on diamond, where the search found a rebuilt layer that the real surface needn't have. Against nine measured enthalpies of reactions among main-group gases, the bare electronic energies were off by a mean 2% (0.16 eV) in r²SCAN+rVV10, 8% in RPBE, 5% in rev-vdW-DF2 and 2% in HSE06. Against four of tungsten's fluorides, which also lack spin–orbit coupling, r²SCAN+rVV10 overbound by a mean 7% (0.9 eV). Removal energies haven't been checked against measurements, and aren't etch rates. They can jump by several eV between coverages, with how well the hole heals. Of about 1,600 whose remaining atoms another calculation also reached, a fifth were over 10% lower with the rest in its lowest known form. RPBE's removal energies can be far below the others'. In one test each on Si, TiN and HfO₂, relaxing the slabs in RPBE at its own volume raised them by 1, 5 and 19% (up to 0.65 eV), which closed under a fifth of that difference. A second search, twice as hard and from another seed, ended over 0.05 eV a cell above or below the first in 3 of 78 plain overlayers, and in 33 of 76 rebuilt layers. Those 33 differed by a median 3% of the mean reaction energy (0.04 eV), and four by over 10%. On the same structures and one k-point, VASP differed from our DFT code by a mean 0.7% in both 173 reaction energies (0.01 eV) and 100 removal energies (0.03 eV). Lower structures can still have been missed. A rebuilt layer's shift of levels depends on the structure that its search ended in, which all the methods share. In 76 such layers a second search moved it by a mean 22% (0.24 eV) in r²SCAN+rVV10, and by up to 2 eV, with a change of sign. It moved 78 plain overlayers' shifts by a mean 4%, and seven of those by 0.05 to 0.5 eV.", "doubts": ["Some of these results are doubtful; see the notes after them."], "lowest_structure_in_r²SCAN+rVV10": "Back bonds broken in the cell: 29. Added atoms that lie beneath a neighbour: 3. Atoms other than H, N, O, S and halogens that lie over 1.2 Å from the starting places that they best match: 4 Al (up to 3.1 Å) and 4 Ru (up to 2.9 Å). With so many moved, another matching of the atoms could give far fewer broken and new bonds. New bonds among the surface's own atoms: 14 Ru–Ru.", "reaction_energies_eV (negative is downhill)": [{"reaction": "1/2 N₂(g) → N(surface)", "mean_from_the_starting_surface": {"r²SCAN+rVV10": -0.53, "RPBE": 0.11, "rev-vdW-DF2": -0.46}, "methods_on_its_sign": "they disagree, though the two with dispersion agree", "mean_from_4_to_8_in_the_cell": {"r²SCAN+rVV10": -0.15, "RPBE": 0.55, "rev-vdW-DF2": -0.15}}, {"reaction": "N(g) → N(surface)", "mean_from_the_starting_surface": {"r²SCAN+rVV10": -5.33, "RPBE": -4.95, "rev-vdW-DF2": -5.62}, "methods_on_its_sign": "they agree"}, {"reaction": "NH₃(g) → N(surface) + 3/2 H₂(g)", "mean_from_the_starting_surface": {"r²SCAN+rVV10": 0.46, "RPBE": 0.91, "rev-vdW-DF2": 0.38}, "methods_on_its_sign": "they agree"}], "taking_off_an_atom": {"about": "The energy to take one atom of the surface into the gas, alone or with ligands from within 5 Å. PET-MAD-S ranked up to 12 unlike atoms that have enough within that reach, mostly with only their own and the nearest others, and DFT relaxed what the easiest of those left behind. That had no further search, so each value is an upper bound on its reaction's energy in this cell. A lone atom was taken from a modified site. Bonds and moves are net changes, since a like atom can drop into the hole. Only these products were tried.", "from_this_surface": [{"leaves_as": "Ru(g)", "its_unpaired_electrons_in_r²SCAN+rVV10": 4, "energy_eV": {"r²SCAN+rVV10": 6.94, "RPBE": 6.07, "rev-vdW-DF2": 7.28}, "methods_on_the_sign": "they agree", "bonds_cut": {"Ru–Ru": 5, "Al–Ru": 2, "Ru–N": 3}, "net_bonds_gained_by_the_rest": {"Ru–N": 1, "Al–Al": -1}, "atoms_tried": 8, "largest_move_of_the_rest_Å": 0.66, "doubts": ["Some of these results are doubtful; see the notes after them."], "notes_on_the_results": {"doubts": ["It's magnetic in r²SCAN+rVV10 (2.9 μB over all atoms) but hardly or not at all in RPBE, so that may be r²SCAN's known excess of magnetism."]}}], "from_the_starting_surface": [{"leaves_as": "Ru(g)", "its_unpaired_electrons_in_r²SCAN+rVV10": 4, "energy_eV": {"r²SCAN+rVV10": 7.37, "RPBE": 6.73, "rev-vdW-DF2": 7.73}, "methods_on_the_sign": "they agree", "bonds_cut": {"Al–Ru": 6}, "atoms_tried": 1, "largest_move_of_the_rest_Å": 0.07, "doubts": ["Some of these results are doubtful; see the notes after them."], "notes_on_the_results": {"doubts": ["It's magnetic in r²SCAN+rVV10 (4.3 μB over all atoms) but hardly or not at all in RPBE, so that may be r²SCAN's known excess of magnetism."]}}]}, "the_modified_layer": {"about": "All in r²SCAN+rVV10, as means over each group. For the surface's own atoms, two numbers are the values before and after the modification. Bonds are judged by distance. A back bond joins two of the starting surface's atoms, other than H and terminal groups, and counts as broken once it's 25% longer or another atom has gone into it. ICOHP (more negative for a stronger covalent bond, and not a bond energy) and the bond order ICOBI come from our DFT code's own, still provisional projection, and compare only between bonds of the same elements. Bader's charges are left out where their basins are in doubt. Löwdin's depend on the projection, and show only trends.", "added_atoms": [{"atoms": "2 N, bonded to 3 Al", "height_over_those_Å": 0.73, "Bader_charge_e": -2.41, "Löwdin_charge_e": -1.01, "N–Al": {"length_Å": 1.805, "range_Å": [1.76, 1.86], "ICOHP_eV": -6.44, "ICOBI": 0.76}}, {"atoms": "1 N, bonded to 3 Al and 1 Ru", "height_over_those_Å": 0.51, "Bader_charge_e": -2.18, "Löwdin_charge_e": -0.97, "N–Al": {"length_Å": 1.853, "range_Å": [1.79, 1.95], "ICOHP_eV": -6.03, "ICOBI": 0.66}, "N–Ru": {"length_Å": 2.21, "ICOHP_eV": -2.01, "ICOBI": 0.36}}, {"atoms": "1 N, bonded to 3 Al and 2 Ru, with at least one of those over 0.6 Å above it", "height_over_those_Å": 0.22, "Bader_charge_e": -1.98, "Löwdin_charge_e": -0.87, "N–Al": {"length_Å": 1.914, "range_Å": [1.87, 1.97], "ICOHP_eV": -4.81, "ICOBI": 0.48}, "N–Ru": {"length_Å": 2.053, "range_Å": [1.99, 2.11], "ICOHP_eV": -3.12, "ICOBI": 0.46}}, {"atoms": "1 N, bonded to 3 Ru", "height_over_those_Å": 1.16, "Bader_charge_e": -0.88, "Löwdin_charge_e": -0.54, "N–Ru": {"length_Å": 1.939, "ICOHP_eV": -4.92, "ICOBI": 0.77}}, {"atoms": "1 N, bonded to 3 Al and 1 Ru, with at least one of those over 0.6 Å above it", "height_over_those_Å": 0.28, "Bader_charge_e": -2.2, "Löwdin_charge_e": -0.94, "N–Al": {"length_Å": 1.857, "range_Å": [1.8, 1.97], "ICOHP_eV": -5.77, "ICOBI": 0.64}, "N–Ru": {"length_Å": 2.182, "ICOHP_eV": -2.18, "ICOBI": 0.41}}, {"atoms": "1 N, bonded to 2 Al and 3 Ru, with at least one of those over 0.6 Å above it", "height_over_those_Å": 0.0, "Bader_charge_e": -1.71, "Löwdin_charge_e": -0.8, "N–Ru": {"length_Å": 2.076, "range_Å": [2.0, 2.14], "ICOHP_eV": -2.96, "ICOBI": 0.43}, "N–Al": {"length_Å": 1.96, "range_Å": [1.93, 1.99], "ICOHP_eV": -4.8, "ICOBI": 0.47}}, {"atoms": "1 N, bonded to 1 Al and 3 Ru", "height_over_those_Å": 0.49, "Bader_charge_e": -1.42, "Löwdin_charge_e": -0.73, "N–Ru": {"length_Å": 1.976, "ICOHP_eV": -4.2, "ICOBI": 0.59}, "N–Al": {"length_Å": 1.933, "ICOHP_eV": -5.76, "ICOBI": 0.62}}], "lowest_and_highest_added_atom_over_the_starting_top_Å": [-0.59, 1.7], "mean_distance_to_the_nearest_like_added_atom_Å": {"N": 2.93}, "the_surface's_atoms": [{"atoms": "3 Al, bonded to 1 N of the added atoms", "rise_Å": 0.01, "Bader_charge_e": [1.87, 2.09], "change_of_Löwdin_charge_e": 0.27, "back_bonds_an_atom": {"before": 6.7, "kept": 5.0, "broken": 1.7, "new": {"Al": 0.7}}, "kept_back_bonds": {"to": "Ru", "length_Å": [2.572, 2.615], "ICOHP_eV": [-1.76, -1.7], "ICOBI": [0.296, 0.284]}}, {"atoms": "4 Al, bonded to 2 N of the added atoms", "rise_Å": 0.64, "Bader_charge_e": [1.72, 2.19], "change_of_Löwdin_charge_e": 0.64, "back_bonds_an_atom": {"before": 6.0, "kept": 3.0, "broken": 3.0, "new": {"Al": 0.8}}, "kept_back_bonds": {"to": "Ru", "length_Å": [2.574, 2.668], "ICOHP_eV": [-1.89, -1.58], "ICOBI": [0.346, 0.27]}}, {"atoms": "1 Al, bonded to 3 N of the added atoms", "rise_Å": 1.37, "Bader_charge_e": [1.72, 2.44], "change_of_Löwdin_charge_e": 1.11, "back_bonds_an_atom": {"before": 6.0, "kept": 2.0, "broken": 4.0}, "kept_back_bonds": {"to": "Ru", "length_Å": [2.578, 2.716], "ICOHP_eV": [-2.08, -0.65], "ICOBI": [0.394, 0.108]}}, {"atoms": "1 Al, bonded to 4 N of the added atoms", "rise_Å": 0.96, "Bader_charge_e": [1.72, 2.49], "change_of_Löwdin_charge_e": 1.12, "back_bonds_an_atom": {"before": 6.0, "kept": 2.0, "broken": 4.0}, "kept_back_bonds": {"to": "Ru", "length_Å": [2.578, 2.919], "ICOHP_eV": [-2.08, -0.51], "ICOBI": [0.394, 0.069]}}, {"atoms": "8 Ru, bonded to 1 N of the added atoms", "rise_Å": 0.03, "Bader_charge_e": [-1.88, -0.8], "change_of_Löwdin_charge_e": 0.17, "size_of_the_Hirshfeld_moment_μB": [0.24, 0.01], "back_bonds_an_atom": {"before": 6.5, "kept": 4.4, "broken": 2.1, "new": {"Ru": 3.0}}, "kept_back_bonds": {"to": "Al", "length_Å": [2.575, 2.652], "ICOHP_eV": [-1.82, -1.56], "ICOBI": [0.318, 0.261]}}, {"atoms": "1 Ru, bonded to 2 N of the added atoms", "rise_Å": 0.12, "Bader_charge_e": [-1.83, -0.07], "change_of_Löwdin_charge_e": 0.31, "size_of_the_Hirshfeld_moment_μB": [0.3, 0], "back_bonds_an_atom": {"before": 6.0, "kept": 3.0, "broken": 3.0, "new": {"Ru": 6.0}}, "kept_back_bonds": {"to": "Al", "length_Å": [2.577, 2.904], "ICOHP_eV": [-1.95, -1.11], "ICOBI": [0.368, 0.204]}}, {"atoms": "1 Ru, bonded to 3 N of the added atoms", "rise_Å": 0.15, "Bader_charge_e": [-1.83, 0.46], "change_of_Löwdin_charge_e": 0.39, "size_of_the_Hirshfeld_moment_μB": [0.3, 0.05], "back_bonds_an_atom": {"before": 6.0, "kept": 3.0, "broken": 3.0, "new": {"Ru": 5.0}}, "kept_back_bonds": {"to": "Al", "length_Å": [2.577, 2.779], "ICOHP_eV": [-1.95, -0.73], "ICOBI": [0.367, 0.118]}}], "broken_back_bonds_in_the_cell": 29, "the_cell's_net_and_summed_absolute_moments_μB": {"before": [0.01, 6.2], "after": [-0.05, 2.4], "note": "2.3 of that last sum lies on the held atoms at the slab's back, and not in the modified layer."}}, "levels_eV": {"work_function_before_and_after": {"r²SCAN+rVV10": [4.83, 4.74], "RPBE": [4.58, 4.51], "rev-vdW-DF2": [4.93, 4.88]}, "its_change": {"r²SCAN+rVV10": -0.09, "RPBE": -0.08, "rev-vdW-DF2": -0.05}}, "other_structures": {"others_that_r²SCAN+rVV10_relaxed_to_within_0.01_to_0.2_eV_a_cell": 0, "some_with_other_sites_or_bonds (which needn't be the next lowest)": [{"r²SCAN+rVV10_energy_above_this_one_eV_a_cell": 0.3, "added_atoms": "6 N bonded to 1 Al and 2 Ru; 2 N bonded to 2 Al and 2 Ru. Broken bonds of the surface's own: 0."}, {"r²SCAN+rVV10_energy_above_this_one_eV_a_cell": 0.37, "added_atoms": "3 N bonded to 1 Al and 2 Ru; 3 N bonded to 3 Al; 1 N bonded to 1 Al and 3 Ru; 1 N bonded to 3 Al and 1 Ru. Broken bonds of the surface's own: 33. New ones: 16."}]}, "structure": {"about": "Relaxed in r²SCAN+rVV10, in Cartesian Å, and without its 32 deepest atoms.", "cell": [[11.907, 0.0, 0.0], [-5.954, 8.42, 0.0], [0.0, 0.0, 26.0]], "added": ["N -1.75 3.09 10.00", "N 4.47 3.40 9.65", "N -1.54 7.94 9.49", "N 1.55 3.98 9.45", "N 2.90 6.50 9.20", "N 7.45 4.05 9.06", "N 0.00 1.91 8.38", "N -0.43 4.83 7.71"], "others": ["Al -2.81 4.46 9.67", "Al 3.20 4.64 9.66", "Al -0.23 3.67 9.24", "Al 5.71 4.45 8.88", "Al 10.06 1.72 8.74", "Ru 1.19 5.91 8.45", "Ru -1.58 6.30 8.42", "Ru 4.69 6.60 8.41", "Al 1.82 2.36 8.39", "Al 4.47 2.11 8.35", "Ru 2.52 8.27 8.34", "Ru 7.58 6.10 8.34", "Ru -0.10 8.38 8.29", "Ru -2.98 8.41 8.28", "Al 7.41 2.26 8.25", "Ru -5.57 8.39 8.19", "Ru 2.95 6.32 6.34", "Ru 8.95 2.10 6.28", "Ru 5.92 2.17 6.28", "Ru -0.01 2.05 6.27", "Ru 5.99 6.35 6.27", "Ru -2.99 6.32 6.26", "Ru 2.98 2.15 6.25", "Ru -0.05 6.35 6.25", "Al 4.39 8.41 6.23", "Al -1.50 4.15 6.18", "Al 7.45 4.20 6.16", "Al 4.46 0.06 6.15", "Al 4.46 4.24 6.14", "Al 1.51 4.20 6.13", "Al 7.42 0.05 6.10", "Al 1.54 0.03 6.05"]}, "notes_on_the_results": {"doubts": ["It's magnetic in r²SCAN+rVV10 (2.4 μB over all atoms) but hardly or not at all in RPBE, so that may be r²SCAN's known excess of magnetism.", "Of the starting surface: It's magnetic in r²SCAN+rVV10 (6.2 μB over all atoms) but hardly or not at all in RPBE, so that may be r²SCAN's known excess of magnetism."]}, "run_times": ["r²SCAN+rVV10 relaxation of the starting surface in our DFT code, with other functionals' single points (64 atoms): 1,956 s on 16 vCPUs (AMD EPYC).", "r²SCAN+rVV10 relaxations of a gas in our DFT code, with other functionals' single points, 5 runs (1 to 4 atoms): 29 to 407 s each on 8 vCPUs (AMD EPYC, Intel Xeon).", "relaxations with the treatment undone, on the learned potential PET-MAD-S (1.6): 24 s on 32 vCPUs (Intel Xeon).", "r²SCAN+rVV10 relaxations of the surfaces that products leave behind, in our DFT code, with other functionals' single points, 2 runs (63 to 71 atoms): 566 to 2,764 s each on 32 vCPUs (AMD EPYC, Intel Xeon).", "basin hopping on the learned potentials PET-MAD-XS and PET-MAD-S (1.6), 3 runs (72 atoms): 696 to 1,152 s each on 16 vCPUs (AMD EPYC, Intel Xeon).", "r²SCAN+rVV10 relaxations of a coverage's candidates in our DFT code, with other functionals' single points, 2 runs (72 atoms): 2,992 to 3,928 s each on 32 vCPUs (AMD EPYC, Intel Xeon).", "relaxations with a learned potential, and not DFT, 2 runs (72 atoms): 1 s each on one shared H100."]}